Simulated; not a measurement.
{"formula": "Ca2ZnSi2O7", "space_group": "P-42_1m", "property": "vacancy", "of": {"defect": "Si vacancy", "charge": 0}, "method": {"name": "r²SCAN supercell, relaxed in a fixed cell", "program": "dft", "known_error": "In 25 pure metals the vacancy's energy was 0.3 eV from the measured one on average and up to 1.1 eV off, and five vacancies other than O's in compounds with a gap were 0.2 to 1.1 eV too low; no alloy or metallic compound was checked, and of magnetic compounds only two oxides, whose O vacancies were 0.3 and 0.9 eV too high."}, "notes": ["It is in a supercell of 96 atoms that repeats every 11.0 Å.", "In the compound the chemical potential of Si is at most its element's, and wherever it is lower, the vacancy costs less by as much.", "Only the neutral defect was calculated, though in a crystal with a gap a charged one may cost less.", "The remaining notes are on the crystal's structure and ground state.", "The gap in r²SCAN is typically 20 to 30% too narrow, by our tests."], "caution": "Some of these results are doubtful; see the notes after them.", "values": {"formation_energy_with_its_atom_put_in_its_element_eV": 11.76, "element_as": "Si (space group Fd-3m)", "change_of_net_moment_muB": 0.0}, "structure": {"cell": {"a": 7.81, "c": 4.992}, "sites": [["Ca", "4e", 0.1681, 0.6681, 0.4967], ["Zn", "2a", 0, 0, 0], ["Si", "4e", 0.359, 0.859, 0.066], ["O", "2c", 0, 0.5, 0.8167], ["O", "4e", 0.3584, 0.8584, 0.746], ["O", "8f", 0.0823, 0.1852, 0.7796]], "relaxed_in": "r²SCAN", "starting_structure": "a measured one from the Crystallography Open Database"}, "ground_state": {"method": "r²SCAN", "program": "dft", "energy_above_hull_meV_per_atom": 8, "magnetic_order": "none"}, "notes_on_the_results": {"notes": ["Those differ slightly, which adds to the error of any difference between the runs, and can by itself fail a check.", "With no atom moved, it would take 17.41 eV in a run without spin, and perhaps far less with spin.", "Relaxing moves the nearest atoms: 4 O by between 0.61 Å inwards and 0.11 Å outwards. That counts only the distance from the site, and the whole move is up to 1.93 Å. The distances that shorten by 0.4 Å or more, to under 3.6 Å, are 1 Ca–O from 4.30 to 2.46 Å, 2 O–O from 2.77 to 1.47 Å, 2 O–Zn from 3.27 to 2.70 Å, 1 Ca–O from 4.49 to 3.58 Å, 1 O–Si from 3.63 to 3.22 Å, 2 O–Si from 4.36 to 3.46 Å and 5 more, which may include new bonds.", "The crystal's gap in r²SCAN is 4.73 eV, and the vacancy leaves 2.0 electrons in it, about 0.4 eV above the valence band, and 2.0 electrons in it, about 1.1 eV above the valence band. Further filled levels lie up to about 0.2 eV above the valence band.", "A learned potential (PET-OMat) gave DFT its first guess. It also pushed the atoms around this vacancy to look for other minima, and the lowest that it reached in that way led DFT to a higher form. Nine further starting structures for DFT had a new bond or two between the vacancy's anions, or one anion moved into the empty site. One of the second kind gave the lowest form. Also relaxed: the same site from a pushed guess, 0.40 eV higher (its largest move is O's 1.71 Å, its shortest new contact is O–O at 1.41 Å and its highest filled level lies about 1.7 eV above the valence band); the same site from a starting structure with bonded anions, 1.34 eV higher (its largest move is O's 1.99 Å, its shortest new contact is O–O at 1.49 Å and its highest filled level lies about 1.5 eV above the valence band); the same site from a starting structure with bonded anions, 1.51 eV higher (its largest move is O's 0.86 Å, its shortest new contact is O–O at 1.33 Å and its highest filled level lies about 0.8 eV above the valence band); the same site from the undistorted crystal, 1.69 eV higher; the same site from a starting structure with bonded anions, 2.05 eV higher; the same site from a starting structure with bonded anions, 2.39 eV higher."]}, "run_times": {"this_property": ["The learned potential PET-OMat, relaxations of a supercell with a vacancy (95 atoms, 1 defect position): 5.1 min on 16 vCPUs (AMD EPYC).", "r²SCAN relaxation in a fixed cell, 16 runs (9 k-points): from 35 s (96 atoms, 6 steps) to 3.5 min (95 atoms, spin-polarised, 11 steps) on 16 vCPUs, summing to 34 min.", "r²SCAN single point, 23 runs (95 atoms): from 35 s to 2.2 min (both of those: 9 k-points, spin-polarised) on 16 vCPUs, summing to 28 min.", "r²SCAN single point, 2 runs (24 atoms): 9 s (36 k-points) and 12 s (64 k-points) on 4 vCPUs (AMD EPYC).", "r²SCAN single point (95 atoms, 9 k-points, spin-polarised): 3.7 min on 16 vCPUs (Intel Xeon).", "Together these used 19 vCPU-hours.", "Its runs, timed or not, include those on the perfect crystal, but not any shared ones behind its element's energy."]}}